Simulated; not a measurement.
{"formula": "C9H8BrIOSe", "space_group": "P2_1", "property": "refractive index and optical absorption", "method": {"name": "r²SCAN+rVV10 by independent particles, moved to HSE06's gap, without excitons, local fields, phonons or spin–orbit coupling", "program": "dft", "known_error": "In our tests on three crystals of molecules or rare-gas atoms the refractive index was 6 to 9% too high, partly because their relaxed cells are denser than the measured ones."}, "notes": ["Local fields, which are strong in a molecule or a molecular ion, would lower the index most along its bonds, and can halve the birefringence, though they hardly changed a carbonate's. If p, d or f levels of I form a band edge, spin–orbit coupling mixes them, which can brighten a weak or forbidden transition, though not one that parity forbids, and can shrink the spread between polarisations.", "The onsets rest on HSE06's gap, which is too narrow in such crystals, and leave out excitons, which lower a real edge and so take back much of that error, or reverse it. In our two tests, that gap lay 0.3 and 0.4 eV above the measured edge of absorption.", "The remaining notes are on the crystal's structure and ground state.", "In a crystal of molecules, the gap in r²SCAN+rVV10 was typically 35 to 45% narrower than by G₀W₀ in our tests."], "structure": {"cell": {"a": 11.616, "b": 4.149, "c": 11.968, "beta": 108.87}, "sites": [["C", "2a", 0.0075, 0, 0.1994], ["C", "2a", 0.0224, 0.2658, 0.628], ["C", "2a", 0.0533, 0.8371, 0.3063], ["C", "2a", 0.1151, 0.5842, 0.8436], ["C", "2a", 0.1437, 0.357, 0.671], ["C", "2a", 0.1917, 0.5126, 0.7786], ["C", "2a", 0.2492, 0.2237, 0.236], ["C", "2a", 0.3622, 0.2435, 0.2325], ["C", "2a", 0.47, 0.3708, 0.3288], ["H", "2a", 0.0134, 0.6415, 0.4556], ["H", "2a", 0.1513, 0.7107, 0.9269], ["H", "2a", 0.1482, 0.7673, 0.3401], ["H", "2a", 0.2321, 0.2919, 0.3168], ["H", "2a", 0.2867, 0.5818, 0.8111], ["H", "2a", 0.4508, 0.7158, 0.6617], ["H", "2a", 0.4933, 0.6099, 0.3034], ["H", "2a", 0.5141, 0.0859, 0.5195], ["O", "2a", 0.4452, 0.3901, 0.4376], ["Se", "2a", 0.111, 0.1063, 0.1086], ["I", "2a", 0.4069, 0.1064, 0.0822], ["Br", "2a", 0.2452, 0.2738, 0.5771]], "relaxed_in": "r²SCAN+rVV10", "starting_structure": "a measured one from the Crystallography Open Database"}, "values": {"refractive_index_at_long_wavelengths": 1.89, "electronic_permittivity": 3.58, "refractive_index_at_589_nm": 1.95, "refractive_index_at_589_nm_by_polarisation": {"along b": 1.71, "at 37° from c": 1.92, "at 18° from a": 2.2}, "birefringence_at_long_wavelengths": 0.42, "birefringence_at_589_nm": 0.486, "abbe_number": 18, "onset_of_direct_absorption_at_1_per_μm_eV": 3.69, "onset_above_band_gap_eV": 0.22, "onset_of_direct_absorption_at_10_per_μm_eV": 4.0, "direct_absorption_at_589_nm_per_μm": 0, "efficiency_of_an_ideal_solar_cell_0.5_μm_thick_by_direct_absorption_percent": 0.8}, "ground_state": {"method": "r²SCAN+rVV10", "program": "dft", "energy_above_hull_meV_per_atom": 262, "magnetic_order": "none"}, "notes_on_the_results": {"notes": ["Every transition is moved up by 0.75 eV, which makes the least direct gap 3.49 eV, as in HSE06. The band gap in HSE06 is 3.46 eV, and without phonons nothing is absorbed between the two.", "The transition across r²SCAN+rVV10's least direct gap, at Γ, is weak: its Kane energy 2|p|²/m is 0.04 eV, as a mean over polarisations. The first transition at that point whose mean Kane energy is 1 eV or more lies 0.98 eV higher.", "Some polarisation reaches 1 per μm at 3.51 eV, and at 3.72 eV all of them do, a spread of 0.21 eV. The first polarisation lies along b and the last at 50° from c, 90° apart. In between, the strongest absorption falls back to 1.2 per μm, at 3.68 eV.", "Up to 10 eV, the mean ε₂, smoothed by 0.1 eV, has peaks of 3.1 at 4.6 eV and 5.1 at 6.0 eV.", "The remaining notes are on the crystal's structure and ground state.", "Its volume ends 7% smaller than in the measured structure from which it began. The calculation leaves out thermal and zero-point expansion."]}, "run_times": {"this_property": ["HSE06 single point with band energies (42 atoms, 18 k-points, bands at 7 k-points): 44 s on 16 vCPUs (AMD EPYC).", "r²SCAN+rVV10 single point with independent-particle optics (42 atoms, 36 k-points, 210 bands, k·p interpolation between the k-points): 32 s on 16 vCPUs (AMD EPYC).", "r²SCAN+rVV10 single point with independent-particle optics (42 atoms, 36 k-points, 1 k-point for the optics, 64 empty bands): 76 s on 16 vCPUs (Intel Xeon).", "Together these used 41 vCPU-minutes."]}}